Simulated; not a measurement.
{"formula": "Ca2CoGa4Ge2", "space_group": "I4/mmm", "property": "optical response and colour of a metal", "method": {"name": "r²SCAN", "program": "dft", "known_error": "In our tests on 21 metals, its reflectance near 633 nm missed the measured one by 4 percentage points in the median, but by 19 to 28 in copper, TiN and AuAl₂, and in an earlier test by 38 in VN."}, "notes": ["The spectrum is that of independent particles, without local fields or spin–orbit coupling. The free electrons' damping isn't calculated, but taken as 0.1 eV. The transitions between bands are smeared by 0.1 eV, and their lifetimes, which would smooth peaks and dips, are left out.", "A reflectance is a flat surface's at normal incidence, and the colour is that of its mirror reflection in daylight. They and ε are means over polarisations. The film is free-standing and has that mean ε, and the sunlight is AM1.5G. The sphere is far smaller than the wavelength, and a value for a range is a mean over photon energy. The dip is the lowest clear local minimum from 390 to 750 nm, and its place is only rough.", "The lowest plasmon is taken as the first energy at which ε₁ rises through zero with an ε₂ under 2, or under 5 if that zero is sharp. The strongest peak of energy loss can lie far higher. Over 8 eV ε₁ often grazes zero, so the plasmon can be many eV wide, and another zero could have counted. Its energy hasn't been tested against measurement.", "The remaining notes are on the crystal's structure and ground state.", "r²SCAN puts the magnetic metals Cr, Fe and Co too low in energy beside many of their compounds, so one that has been made can seem unstable, most of all where that element is among its competing phases."], "structure": {"cell": {"a": 4.152, "c": 19.78}, "sites": [["Ca", "4e", 0, 0, 0.1833], ["Co", "2a", 0, 0, 0], ["Ga", "8g", 0, 0.5, 0.0655], ["Ge", "4e", 0, 0, 0.3444]], "relaxed_in": "r²SCAN", "starting_structure": "a calculated one, made by putting other elements into a structure from the Materials Project or the Crystallography Open Database and relaxing it with the learned potential PET-OMat"}, "values": {"unscreened_plasma_energy_of_free_electrons_eV": 3.17, "least_unscreened_plasma_energy_over_polarisations_eV": 1.45, "polarisation_of_plasmon_and_onset": "across c", "lowest_plasmon_eV": 14.5, "interband_onset_eV": null, "reflectance_percent": {"450 nm": 44, "550 nm": 51, "633 nm": 52, "650 nm": 51}, "permittivity_at_633_nm": {"ε1": 5.4, "ε2": 21}, "dip_in_reflectance": {"wavelength_nm": 460, "reflectance_percent": 43}, "interband_ε2": {"0.5 eV": 22, "0.75 eV": 27, "1 eV": 25, "1.25 eV": 28, "1.5 eV": 26, "2 eV": 21, "3 eV": 22, "5 eV": 8.9}, "colour_CIELAB": {"L*": 76, "a*": 2, "b*": 5, "C*": 5}, "sunlight_absorbed_by_an_opaque_piece_percent": 47, "daylight_through_a_10_nm_film_percent": 24, "width_of_hyperbolic_range_eV": 0.0, "absorption_of_a_small_sphere_in_water_um2_per_um3": {"400 to 700 nm": 12, "700 to 1350 nm": 4.5}, "mean_interband_ε2_from_800_to_2500_nm": 26}, "ground_state": {"method": "r²SCAN", "program": "dft", "energy_above_hull_meV_per_atom": 36, "magnetic_order": "none"}, "notes_on_the_results": {"notes": ["The free electrons' plasma energy is 3.17 eV (3.7 across c and 1.4 along c). The plasmon is given for light polarised across c, where the crystal conducts best. That polarisation's ε₁ first rises through zero at 0.64 eV, but with an ε₂ of 31 that is too damped to count as a plasmon. The lowest zero that is sharp, or has little loss, is the plasmon at 14.50 eV.", "Up to 8 eV, the mean ε₂ of the transitions between bands has local peaks of 29 at 1.3 eV and 24 at 3.2 eV. For light polarised across c, the ε₂ of the transitions between bands is already over 1 at 0.3 eV, the lowest energy that is looked at, so no onset is given. A clear window, in which it stays under 1 just above the plasmon, is looked for only where the plasmon lies under 5 eV.", "At 633 nm, depending on the polarisation, it reflects 55% across c and 47% along c, a contrast of 8 points.", "Between 0.5 and 5 eV, a small sphere of it in water absorbs with its most prominent peak at 2.36 eV, where its cross-section for each volume is 14 μm² per μm³ and ε is 1.3 + 13i for the polarisation that absorbs most. By 5 eV that cross-section has risen further, to 60. The sphere's plasmon needs ε₁ near −3.5 and a small ε₂.", "From 0.3 eV, the lowest energy that is looked at, to 0.63 eV, ε₁ is negative for one polarisation and positive for another, and that is the widest of several such stretches. But to count as hyperbolic it has to be larger in size than ε₂ in both, and no such range is 0.05 eV wide. Within that stretch it comes nearest at 0.44 eV, where ε is −39 + 41i across c and 22 + 23i along c."]}, "run_times": {"this_property": ["r²SCAN single point with independent-particle optics (9 atoms, 512 k-points, 124 bands, k·p interpolation between the k-points): 1.7 min on 4 vCPUs (AMD EPYC)."]}}